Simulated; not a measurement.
{"formula": "YGe2", "space_group": "Cmmm", "property": "relaxed structure and formation energy", "method": {"name": "r²SCAN", "program": "dft", "known_error": "On alloys and other crystals with few anions or none in our tests, it missed measured formation enthalpies by 0.05 eV per atom and volumes by 1.5% on average. Its competing phases and elements may have used any of our builds. Put on one zero, their energies agreed within 0.13 meV per atom in nine of ten, but about one magnetic run in fifty ended in another state."}, "notes": ["The hull is built from a list of measured and predicted phases of these elements, in the same method. Most of those were relaxed by a learned potential and then loosely by DFT, which in a few left the potential's cell as it was.", "In our tests the cohesive energies of 22 transition metals missed by 0.4 eV per atom on average, and a compound carries its elements' errors in proportion.", "The states at the Fermi level are averaged over about 0.1 eV.", "A label such as Ge1 counts that element's sites, in the structure's order.", "A crystal with this formula and space group has been made, but this one began from another, predicted structure, and needn't have the same arrangement of atoms.", "The formation energy is relative to hcp Y (ferromagnetic in r²SCAN, unlike the real metal; the moments lower that metal by about 40 meV per Y atom) and diamond Ge."], "structure": {"cell": {"a": 3.912, "b": 16.53, "c": 3.987}, "sites": [["Y", "4i", 0, 0.3611, 0], ["Ge", "2a", 0, 0, 0], ["Ge", "2c", 0.5, 0, 0.5], ["Ge", "4j", 0, 0.203, 0.5]], "relaxed_in": "r²SCAN", "before_relaxation": {"source": "a guess, made by putting other elements into a known structure and scaling its cell", "space_group": "Cmmm", "cell": {"a": 4.105, "b": 15.222, "c": 4.25}, "sites": [["Y", "4i", 0, 0.3568, 0], ["Ge", "2a", 0, 0, 0], ["Ge", "2c", 0.5, 0, 0.5], ["Ge", "4j", 0, 0.191, 0.5]]}}, "values": {"formation_energy_eV_per_atom": -0.645, "energy_above_hull_meV_per_atom": 44, "cohesive_energy_eV_per_atom": 4.6, "band_gap_eV": 0.0, "states_at_fermi_level_per_eV_per_atom": 0.39, "unenhanced_sommerfeld_coefficient_mJ_per_K2_per_mol_of_atoms": 0.91, "density_g_per_cm3": 6.03, "volume_Å3_per_atom": 21.49, "magnetic_order": "none", "dimensions_of_bonding": 3, "is_polar": false, "nearest_neighbours_Å": {"Ge–Ge": 2.5, "Y–Ge": 2.99}, "neighbours": {"Y": "10 Ge at 2.99 to 3.29 Å", "Ge1": "4 Ge at 2.79 Å and 4 Y at 3.02 Å", "Ge2": "4 Ge at 2.79 Å and 4 Y at 3.04 Å", "Ge3": "2 Ge at 2.50 Å (103° apart) and 6 Y (4 at 2.99 and 2 at 3.29 Å)"}, "shortest_distances_of_other_pairs_Å": {"Y–Y": 3.91}, "lowest_mixture_of_other_formulas": [{"formula": "Y3Ge5", "space_group": "Fdd2", "share_of_atoms": 0.889, "formation_energy_eV_per_atom": -0.774, "structure_is_from": "the Materials Project"}, {"formula": "Ge", "share_of_atoms": 0.111}], "energy_above_that_mixture_meV_per_atom": 44}, "measured": ["Measured on Ge2Y (Cc (tetragonal), I41/amd): band gap 0 eV (a metal, no gap)."], "notes_on_the_results": {"notes": ["DFT reaches this structure both by itself and after a learned potential has taken the relaxation's first steps. No distortion of lower symmetry was looked for, except any that an order of spins or orbitals brings, so the crystal may be unstable against one.", "Another structure of this formula, one built by analogy with a form of TmGe₂, in space group Cmcm, lies 10 meV per atom below the crystal. That structure has a formation energy of −0.655 eV per atom and 21.5 Å³ per atom, and is listed with 6 atoms in its primitive cell. On its own mesh of k-points, that structure's gap is zero in r²SCAN.", "No lower state came from starting with parallel spins."]}, "run_times": {"relaxation_and_ground_state": ["The learned potential PET-MAD, first guess at the structure, which DFT may not use (6 atoms): 16 s on 4 vCPUs (AMD EPYC).", "r²SCAN single point, 6 runs (6 atoms): from 6 s (280 k-points, light settings) to 13 s (720 k-points) on 4 vCPUs (AMD EPYC), summing to 56 s.", "r²SCAN relaxation, 2 runs (6 atoms, 6 steps): 10 s (160 k-points) and 14 s (320 k-points) on 4 vCPUs (AMD EPYC).", "r²SCAN relaxation (6 atoms, 720 k-points, 5 steps): 12 s on 16 vCPUs (AMD EPYC).", "r²SCAN single point with band energies (6 atoms, 360 k-points, bands at 292 k-points): 7 s on 16 vCPUs (AMD EPYC).", "Together these used 11 vCPU-minutes."]}}